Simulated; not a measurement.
{"formula": "FeGaO3", "space_group": "Pna2_1", "property": "surface energy and band edges", "of": {"face": "(1 0 0)", "termination": "O (out of 3 O), with 2 O (out of 3 O) at 0.15 Å and Fe2Ga2O3 at 0.93 Å beneath it as cut"}, "method": {"name": "r²SCAN+U (U = 2.5 eV on Fe) on a slab, with HSE06 for the band edges that are marked so", "program": "dft", "known_error": "Magnets with a gap are untested, and on ten faces of other crystals ionisation energies were on average 0.8 eV too low in r²SCAN and 0.4 eV off in HSE06, and up to 1.7 and 1.1 too low. No slab in those tests had a U."}, "notes": ["The cut parts groups that share a corner in the crystal, and leaves the bridging O on only one of them. Such a face may bond again in a way that wasn't found, and lie much lower.", "The slab was started in the crystal's magnetic order, and no other was tried at the face.", "The band edges are the crystal's own, and leave out the face's states in the gap.", "The moments are sizes, for each element's outermost atoms, however deep those lie. Each is within a sphere whose radius is about 0.4 of its atom's shortest bond, so a change in that bond at the face changes the value by that alone.", "The cut isn't flat, but goes round some atoms.", "The cut breaks 12.2 Fe–O (1.93 to 2.35 Å) and 7.3 Ga–O (1.82 to 2.03 Å) bonds per nm², for the two new faces together.", "With a U, the d or f electrons at a face may have several states, and no other was sought.", "The slab is bare and stoichiometric. A learned potential (PET-OMat) chose its cut and starting positions, from which r²SCAN+U relaxed it, with its middle held. A reconstruction may have been missed.", "The remaining notes are on the crystal's structure and ground state.", "In our tests on oxides, the gap in r²SCAN with a U missed measured ones by 0.5 eV on average, and was about as often too wide as too narrow.", "r²SCAN+U can choose the wrong magnetic order, or give one to a crystal that really has none."], "caution": "Some of these results are doubtful; see the notes after them.", "structure": {"cell": {"a": 5.088, "b": 8.731, "c": 9.418}, "sites": [["Fe", "4a", 0.1717, 0.0318, 0], ["Fe", "4a", 0.1859, 0.3476, 0.2134], ["Ga", "4a", 0.1733, 0.3472, 0.7957], ["Ga", "4a", 0.1835, 0.6612, 0.9887], ["O", "4a", 0.0124, 0.1693, 0.8563], ["O", "4a", 0.0143, 0.4885, 0.3647], ["O", "4a", 0.0184, 0.8219, 0.872], ["O", "4a", 0.1544, 0.3376, 0.5986], ["O", "4a", 0.159, 0.6685, 0.6239], ["O", "4a", 0.1591, 0.0004, 0.5948]], "relaxed_in": "r²SCAN+U (U = 2.5 eV on Fe)", "starting_structure": "a calculated one from the Materials Project", "slab": {"atoms": 160, "thickness_A": 20.4, "surface_cell": {"a": 8.73, "b": 9.42, "gamma": 90.0}}}, "values": {"surface_energy_J_per_m2": 1.78, "ionisation_energy_eV": 7.33, "electron_affinity_eV": 4.71, "ionisation_energy_hse06_eV": 8.03, "electron_affinity_hse06_eV": 4.39, "gap_at_face_eV": 0.81, "filled_surface_states_above_valence_top_eV": 0.56, "empty_surface_states_below_conduction_bottom_eV": 1.25, "tensile_surface_stress_averaged_over_directions_N_per_m": 2.2, "outer_atoms_move_out_from_slab_middle_A": {"O": 0.11}, "moment_within_spheres_of_topmost_atoms_μB": {"Fe": 3.2}, "their_moment_within_spheres_in_the_crystal_μB": {"Fe": 3.87}}, "ground_state": {"method": "r²SCAN+U", "program": "dft", "energy_above_hull_meV_per_atom": 10, "magnetic_order": "ferrimagnetic"}, "notes_on_the_results": {"notes": ["Those differ slightly, which adds to the error of any difference between the runs, and can by itself fail a check.", "Relaxing forms new Ga–O bonds of 1.99 Å in place of severed ones.", "Another cut of this face gives 1.73 J/m².", "The remaining notes are on the crystal's structure and ground state.", "Its opposed Fe moments are equal, as in an antiferromagnet, and it counts as ferrimagnetic only because no symmetry relates their sites."]}, "run_times": {"this_property": ["The learned potential PET-OMat, first guess at the structure, which DFT may not use (40 atoms): 10 s on 4 vCPUs (Intel Xeon).", "The learned potential PET-OMat, screening and relaxations of candidate slabs, 8 runs: from 8 s (at most 96 atoms) to 9.1 min (at most 200 atoms, 9 faces) on 16 vCPUs (AMD EPYC), summing to 22 min.", "r²SCAN+U single point, 2 runs (120 atoms, spin-polarised, cell with vacuum): 15 min (8 k-points) and 98 min (55 k-points) on 32 vCPUs.", "r²SCAN+U single point, 26 runs (spin-polarised): from 18 s (40 atoms, 36 k-points) to 24 min (240 atoms, 9 k-points, cell with vacuum) on 16 vCPUs, summing to 2.2 h.", "r²SCAN+U single point, 2 runs (240 atoms, 24 k-points, spin-polarised, cell with vacuum): 43 min to 1.7 h each on 32 vCPUs (Intel Xeon).", "r²SCAN+U relaxation in a fixed cell, 8 runs (spin-polarised, cell with vacuum): from 72 s (80 atoms, 8 k-points, 6 steps) to 11 min (160 atoms, 9 k-points, 7 steps) on 16 vCPUs (AMD EPYC), summing to 42 min.", "r²SCAN+U single point with band energies, 3 runs (spin-polarised, cell with vacuum): from 5.6 min (120 atoms, 12 k-points, bands at 18 k-points) to 11 min (160 atoms, 12 k-points, bands at 14 k-points) on 16 vCPUs (AMD EPYC), summing to 25 min.", "r²SCAN+U single point with band energies (40 atoms, 16 k-points, bands at 1 k-point, spin-polarised): 31 s on 4 vCPUs (AMD EPYC).", "r²SCAN+U single point with band energies (240 atoms, 9 k-points, bands at 14 k-points, spin-polarised, cell with vacuum): 22 min on 32 vCPUs (Intel Xeon).", "HSE06 single point with band energies (40 atoms, 16 k-points, bands at 1 k-point, spin-polarised): 3.1 min on 16 vCPUs (AMD EPYC).", "HSE06 single point, 3 runs (spin-polarised, cell with vacuum): from 5.3 min (80 atoms, 6 k-points) to 12 min (120 atoms, 4 k-points) on 16 vCPUs (AMD EPYC), summing to 29 min.", "HSE06 single point, out of memory (160 atoms, 4 k-points, spin-polarised, cell with vacuum): 97 s on 16 vCPUs (AMD EPYC).", "Together these used 218 vCPU-hours.", "These runs were for 7 cuts of its faces together."]}}